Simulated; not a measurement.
{"formula": "LiTl2PdF6", "space_group": "I4/mmm", "property": "magnetic ground state among collinear orders", "method": {"name": "r²SCAN", "program": "dft", "known_error": "On insulators without a U in our tests, it told rightly whether a magnet has a net moment or is an antiferromagnet in 124 of 135, missed measured ordered moments by 0.4 μB on average, and gave an order to 9 of 22 that really have none. Its competing phases and elements may have used any of our builds. Put on one zero, their energies agreed within 0.13 meV per atom in nine of ten, but about one magnetic run in fifty ended in another state."}, "notes": ["The moments are spins alone, and a site's is that within a sphere whose radius is about 0.4 of its atom's shortest bond.", "A label such as F1 counts that element's sites, in the structure's order.", "The values with spin–orbit coupling rest on a further run, with no atom moved and the spins started along c. All the others leave it out."], "caution": "Some of these results are doubtful; see the notes after them.", "structure": {"cell": {"a": 5.849, "c": 8.421}, "sites": [["Li", "2a", 0, 0, 0], ["Tl", "4d", 0, 0.5, 0.25], ["Pd", "2b", 0, 0, 0.5], ["F", "4e", 0, 0, 0.2374], ["F", "8h", 0.2617, 0.2617, 0]], "relaxed_in": "r²SCAN", "starting_structure": "a calculated one from the Open Quantum Materials Database"}, "values": {"magnetic_order": "antiferromagnetic", "kind_of_order_is_decided_in_this_method": true, "net_moment_μB_per_formula_unit": 0.0, "site_moments_μB": {"Pd": [0.61, -0.61], "F1": [0.12, -0.12]}, "with_spin_orbit": {"sizes_of_spin_moments_μB": {"Pd": 0.6}}, "without_it_on_the_same_k_points": {"sizes_of_spin_moments_μB": {"Pd": 0.61}}, "list_of_orders": [{"order": "the ground state's order (spins opposed in none of the Pd–Pd pairs at 5.85 Å and all at 5.90 Å)", "energy_meV_per_magnetic_atom": -1.7}, {"order": "spins opposed in half of the Pd–Pd pairs at 5.85 Å and half at 5.90 Å", "energy_meV_per_magnetic_atom": -0.9}, {"order": "spins opposed in all of the Pd–Pd pairs at 5.85 Å and half at 5.90 Å", "energy_meV_per_magnetic_atom": -0.9}, {"order": "parallel spins", "energy_meV_per_magnetic_atom": 0}]}, "ground_state": {"method": "r²SCAN", "program": "dft", "energy_above_hull_meV_per_atom": 47}, "notes_on_the_results": {"notes": ["By their coarse meshes of k-points, the list's energies can be several meV off.", "Spins are parallel out to 5.85 Å, and opposed in all of the Pd–Pd pairs at 5.90 Å and in none at 8.27 Å. The spins form alternating (001) layers, 4.2 Å apart.", "This is the lowest state found from five collinear starts. The list's distances and energies, per Pd, are from rougher runs with fewer k-points, on the structure relaxed from parallel spins. With the full k-points, and relaxed only where that promised a gain, this state lies 1.7 meV per Pd below parallel spins. Relaxing this order promised next to no gain, so its structure is the one to which the parallel start relaxed. The list leaves out the state without moments, which lies at +375.", "Without a U, the gap in r²SCAN of a compound with moments on an open d shell can be several times too narrow."]}}